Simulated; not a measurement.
{"formula": "CoIr2", "space_group": "P-3m1", "property": "relaxed structure and formation energy", "method": {"name": "r²SCAN", "program": "our DFT code", "known_error": "On magnetic metals in our tests, it missed measured formation enthalpies by 0.08 eV per atom and volumes by 2% on average. Its competing phases and elements may have used any of our builds. Put on one zero, their energies agreed within 0.13 meV per atom in nine of ten, but about one magnetic run in fifty ended in another state."}, "notes": ["A learned potential took the relaxation's first steps, and DFT finished it. No distortion of lower symmetry was looked for, except any that an order of spins or orbitals brings, so the crystal may be unstable against one.", "The values with spin–orbit coupling rest on a further run, with no atom moved and the spins started along c. All the others leave it out. In our tests on six compounds, our DFT code and VASP differed by 0.01 eV per atom on average in the coupling's effect on the formation energy.", "The hull is built from a list of measured and predicted phases of these elements, in the same method. Most of those were relaxed by a learned potential and then loosely by DFT, which in a few left the potential's cell as it was.", "In our tests the cohesive energies of 22 transition metals missed by 0.4 eV per atom on average, and a compound carries its elements' errors in proportion.", "The states at the Fermi level are averaged over about 0.1 eV.", "The formation energy is relative to ferromagnetic fcc Co (lower in r²SCAN than its usual form) and fcc Ir.", "r²SCAN puts the magnetic metals Cr, Fe and Co too low in energy beside many of their compounds, so one that has been made can seem unstable, most of all where that element is among its competing phases. In our tests, the formation energies of CoSb, Co₂P, Zr₂Co, HfCo₂, FeGe, FeSi and Cr₃Si lay about 0.1 to 0.2 eV per atom above measured ones, but those of Pt's alloys with Cr or Fe (CrPt₃, FePt, FePt₃ and Fe₃Pt) lay about as far below.", "r²SCAN can give a metal moments that are too large, or that the real one lacks, and can choose the wrong order."], "values": {"formation_energy_eV_per_atom": 0.038, "energy_above_hull_meV_per_atom": 38, "cohesive_energy_eV_per_atom": 6.29, "band_gap_eV": 0.0, "states_at_fermi_level_per_eV_per_atom": 1.07, "unenhanced_sommerfeld_coefficient_mJ_per_K2_per_mol_of_atoms": 2.52, "density_g_per_cm3": 18.48, "volume_Å3_per_atom": 13.28, "magnetic_order": "antiferromagnetic", "kind_of_order_is_decided_in_this_method": true, "net_moment_μB_per_formula_unit": 0.0, "formation_energy_with_spin_orbit_eV_per_atom": 0.027, "band_gap_with_spin_orbit_eV": 0.0, "states_at_fermi_level_with_spin_orbit_per_eV_per_atom": 1.11, "dimensions_of_bonding": 3, "is_polar": false, "nearest_neighbours_Å": {"Co–Ir": 2.58}, "neighbours": {"Co": "6 Ir at 2.58 Å and 6 Co at 2.68 Å [cuboctahedron]", "Ir": "3 Co at 2.58 Å and 9 Ir (6 at 2.68 and 3 at 2.75 Å) [cuboctahedron]"}, "lowest_mixture_of_other_formulas": [{"formula": "Ir", "share_of_atoms": 0.667}, {"formula": "Co", "share_of_atoms": 0.333}], "energy_above_that_mixture_meV_per_atom": 38}, "structure": {"cell": {"a": 2.677, "c": 6.416}, "sites": [["Co", "1a", 0, 0, 0], ["Ir", "2d", "1/3", "2/3", 0.3224]], "relaxed_in": "r²SCAN", "before_relaxation": {"source": "a calculated one from the Alexandria database", "space_group": "P-3m1", "cell": {"a": 2.694, "c": 6.45}, "sites": [["Co", "1a", 0, 0, 0], ["Ir", "2d", "1/3", "2/3", 0.3228]]}}, "notes_on_the_results": {"notes": ["Another structure of this formula, one from Alexandria in space group Immm, lies 8 meV per atom above the crystal."]}, "run_times": {"relaxation_and_ground_state": ["The learned potential PET-OMat, first guess at the structure, which DFT may not use (3 atoms): 7 s on 4 vCPUs (Intel Xeon).", "Our DFT code, r²SCAN single point, 10 runs: from 7 s (3 atoms, 243 k-points, spin-polarised) to 30 s (6 atoms, 576 k-points, spin-polarised, light settings) on 4 vCPUs (AMD EPYC), summing to 2.4 min.", "Our DFT code, r²SCAN single point, 4 runs (12 atoms, spin-polarised, light settings): from 12 s (450 k-points) to 21 s (288 k-points) on 16 vCPUs (AMD EPYC), summing to 72 s.", "Our DFT code, r²SCAN relaxation (3 atoms, 1,125 k-points, spin-polarised, 5 steps): 17 s on 4 vCPUs (AMD EPYC).", "Our DFT code, r²SCAN relaxation, 3 runs (spin-polarised): from 9 s (6 atoms, 576 k-points, 5 steps) to 43 s (12 atoms, 240 k-points, 11 steps) on 16 vCPUs (AMD EPYC), summing to 67 s.", "Our DFT code, r²SCAN single point with band energies (6 atoms, 1,296 k-points, bands at 297 k-points, spin-polarised): 12 s on 16 vCPUs (AMD EPYC).", "Our DFT code, r²SCAN single point with density of states (6 atoms, 288 k-points, 2,304-point k-mesh for the density of states, spin-polarised): 10 s on 16 vCPUs (AMD EPYC).", "Our DFT code, r²SCAN+SOC single point with density of states (6 atoms, 288 k-points, 2,304-point k-mesh for the density of states): 21 s on 16 vCPUs (AMD EPYC).", "Together these used 60 vCPU-minutes."]}}